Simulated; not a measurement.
{"series": "recombinative desorption, as the cover of the other sites changes (reaction: H* + H* → H₂(g); crystal: Si; face: (001)-2×1; strain: strained by +3.0% in its plane; at the two atoms of one dimer (Si–H and Si–H))", "what_changes": "the cover of the other sites", "about": "These values are gathered from the members' own records, and the series may have further members that aren't given here. A pair of members is compared in the methods that have both. The methods disagree on it if two put it in opposite orders, each by more than any stated margin, and it's otherwise too close to tell if one is within that margin. Signs are counted likewise. A percentage is null where the mean size is within the margin. Agreement between methods doesn't show that they're right.", "quantities": [{"quantity": "the barrier from the lowest earlier minimum on the surface to the saddle, in eV", "methods_and_checks": [{"for": ["H"], "about": "Plane-wave PAW DFT on slabs in the DFT code, with no zero-point terms. A learned potential proposed the structures, r²SCAN+rVV10 converged them, and any other method is a single point on those. This sort of step missed our check against measurements. Against 6 measured barriers to the desorption of H₂ from Si, Ge and diamond, and of HCl and HBr from Ge, with zero-point terms added and the lowest of our mechanisms for each, r²SCAN+rVV10 was off by 0.33 eV on average (15% of their mean size), and too high in 4. On the same structures the error was 0.34 eV (15%) in HSE06-D3(BJ), 0.43 eV (19%) in rev-vdW-DF2, 0.49 eV (21%) in RPBE. Of 8 differences over 0.3 eV between those cases, r²SCAN+rVV10 had the right sign in 8, and was off by 0.63 eV (39%) on average. Most of the references rest on desorption peaks with an assumed prefactor, and are uncertain by about 15%. The largest misses, on diamond, are each for one mechanism. RPBE has no dispersion term, so can put a state that dispersion binds, as it does a large adsorbed molecule, far too high. The methods' agreement is therefore also counted without it. A value “on a cluster” is a hybrid's on the slab, corrected to the named method on a cluster that is cut from it, and so isn't independent of that hybrid's."}, {"for": ["none"], "about": "Plane-wave PAW DFT on slabs in the DFT code, with no zero-point terms. A learned potential proposed the structures, r²SCAN+rVV10 converged them, and any other method is a single point on those. This sort of step missed our check against measurements. Against 6 measured barriers to the desorption of H₂ from Si, Ge and diamond, and of HCl and HBr from Ge, with zero-point terms added and the lowest of our mechanisms for each, r²SCAN+rVV10 was off by 0.33 eV on average (15% of their mean size), and too high in 4. On the same structures the error was 0.34 eV (15%) in HSE06-D3(BJ), 0.43 eV (19%) in rev-vdW-DF2, 0.49 eV (21%) in RPBE. Of 8 differences over 0.3 eV between those cases, r²SCAN+rVV10 had the right sign in 8, and was off by 0.63 eV (39%) on average. Most of the references rest on desorption peaks with an assumed prefactor, and are uncertain by about 15%. The largest misses, on diamond, are each for one mechanism. RPBE has no dispersion term, so can put a state that dispersion binds, as it does a large adsorbed molecule, far too high. The methods' agreement is therefore also counted without it."}], "members": [{"member": "H", "r²SCAN+rVV10": 2.67, "CCSD(T) on a cluster": 2.85, "HSE06-D3(BJ)": 2.63, "rev-vdW-DF2": 2.5, "RPBE": 2.52, "ωB97M-V on a cluster": 2.84}, {"member": "none", "r²SCAN+rVV10": 2.49, "HSE06-D3(BJ)": 2.46, "rev-vdW-DF2": 2.33, "RPBE": 2.33}], "agreement": {"margin": 0.03, "all methods but CCSD(T) on a cluster and RPBE and ωB97M-V on a cluster": {"on_each_member's_sign": {"agree": 2, "disagree": 0}, "on_each_pair's_order": {"agree": 1, "disagree": 0}}, "all methods": {"on_each_member's_sign": {"agree": 2, "disagree": 0}, "on_each_pair's_order": {"agree": 1, "disagree": 0}}, "HSE06-D3(BJ) against r²SCAN+rVV10": {"on_each_member's_sign": {"agree": 2, "disagree": 0}, "on_each_pair's_order": {"agree": 1, "disagree": 0}, "mean_difference": -0.035, "mean_absolute_difference_as_percent_of_the_mean_size": 1.4, "mean_absolute_difference_in_changes_between_members_as_percent_of_their_mean_size": 5.6}, "rev-vdW-DF2 against r²SCAN+rVV10": {"on_each_member's_sign": {"agree": 2, "disagree": 0}, "on_each_pair's_order": {"agree": 1, "disagree": 0}, "mean_difference": -0.165, "mean_absolute_difference_as_percent_of_the_mean_size": 6.4, "mean_absolute_difference_in_changes_between_members_as_percent_of_their_mean_size": 5.6}, "RPBE against r²SCAN+rVV10": {"on_each_member's_sign": {"agree": 2, "disagree": 0}, "on_each_pair's_order": {"agree": 1, "disagree": 0}, "mean_difference": -0.155, "mean_absolute_difference_as_percent_of_the_mean_size": 6.0, "mean_absolute_difference_in_changes_between_members_as_percent_of_their_mean_size": 5.6}}}, {"quantity": "the largest rise on the whole way from the reactants to the products, any desorption included, in eV", "methods_and_checks": [{"for": ["H"], "about": "Plane-wave PAW DFT on slabs in the DFT code, with no zero-point terms. A learned potential proposed the structures, r²SCAN+rVV10 converged them, and any other method is a single point on those. This sort of step missed our check against measurements. Against 6 measured barriers to the desorption of H₂ from Si, Ge and diamond, and of HCl and HBr from Ge, with zero-point terms added and the lowest of our mechanisms for each, r²SCAN+rVV10 was off by 0.33 eV on average (15% of their mean size), and too high in 4. On the same structures the error was 0.34 eV (15%) in HSE06-D3(BJ), 0.43 eV (19%) in rev-vdW-DF2, 0.49 eV (21%) in RPBE. Of 8 differences over 0.3 eV between those cases, r²SCAN+rVV10 had the right sign in 8, and was off by 0.63 eV (39%) on average. Most of the references rest on desorption peaks with an assumed prefactor, and are uncertain by about 15%. The largest misses, on diamond, are each for one mechanism. RPBE has no dispersion term, so can put a state that dispersion binds, as it does a large adsorbed molecule, far too high. The methods' agreement is therefore also counted without it. A value “on a cluster” is a hybrid's on the slab, corrected to the named method on a cluster that is cut from it, and so isn't independent of that hybrid's."}, {"for": ["none"], "about": "Plane-wave PAW DFT on slabs in the DFT code, with no zero-point terms. A learned potential proposed the structures, r²SCAN+rVV10 converged them, and any other method is a single point on those. This sort of step missed our check against measurements. Against 6 measured barriers to the desorption of H₂ from Si, Ge and diamond, and of HCl and HBr from Ge, with zero-point terms added and the lowest of our mechanisms for each, r²SCAN+rVV10 was off by 0.33 eV on average (15% of their mean size), and too high in 4. On the same structures the error was 0.34 eV (15%) in HSE06-D3(BJ), 0.43 eV (19%) in rev-vdW-DF2, 0.49 eV (21%) in RPBE. Of 8 differences over 0.3 eV between those cases, r²SCAN+rVV10 had the right sign in 8, and was off by 0.63 eV (39%) on average. Most of the references rest on desorption peaks with an assumed prefactor, and are uncertain by about 15%. The largest misses, on diamond, are each for one mechanism. RPBE has no dispersion term, so can put a state that dispersion binds, as it does a large adsorbed molecule, far too high. The methods' agreement is therefore also counted without it."}], "members": [{"member": "H", "r²SCAN+rVV10": 2.67, "CCSD(T) on a cluster": 2.85, "HSE06-D3(BJ)": 2.63, "rev-vdW-DF2": 2.5, "RPBE": 2.52, "ωB97M-V on a cluster": 2.84}, {"member": "none", "r²SCAN+rVV10": 2.49, "HSE06-D3(BJ)": 2.46, "rev-vdW-DF2": 2.33, "RPBE": 2.33}], "agreement": {"margin": 0.03, "all methods but CCSD(T) on a cluster and RPBE and ωB97M-V on a cluster": {"on_each_member's_sign": {"agree": 2, "disagree": 0}, "on_each_pair's_order": {"agree": 1, "disagree": 0}}, "all methods": {"on_each_member's_sign": {"agree": 2, "disagree": 0}, "on_each_pair's_order": {"agree": 1, "disagree": 0}}, "HSE06-D3(BJ) against r²SCAN+rVV10": {"on_each_member's_sign": {"agree": 2, "disagree": 0}, "on_each_pair's_order": {"agree": 1, "disagree": 0}, "mean_difference": -0.035, "mean_absolute_difference_as_percent_of_the_mean_size": 1.4, "mean_absolute_difference_in_changes_between_members_as_percent_of_their_mean_size": 5.6}, "rev-vdW-DF2 against r²SCAN+rVV10": {"on_each_member's_sign": {"agree": 2, "disagree": 0}, "on_each_pair's_order": {"agree": 1, "disagree": 0}, "mean_difference": -0.165, "mean_absolute_difference_as_percent_of_the_mean_size": 6.4, "mean_absolute_difference_in_changes_between_members_as_percent_of_their_mean_size": 5.6}, "RPBE against r²SCAN+rVV10": {"on_each_member's_sign": {"agree": 2, "disagree": 0}, "on_each_pair's_order": {"agree": 1, "disagree": 0}, "mean_difference": -0.155, "mean_absolute_difference_as_percent_of_the_mean_size": 6.0, "mean_absolute_difference_in_changes_between_members_as_percent_of_their_mean_size": 5.6}}}, {"quantity": "the reaction energy, in eV", "methods_and_checks": [{"for": ["H"], "about": "Plane-wave PAW DFT on slabs in the DFT code, with no zero-point terms. A learned potential proposed the structures, r²SCAN+rVV10 converged them, and any other method is a single point on those. This sort of step missed our check against measurements. Against 6 measured barriers to the desorption of H₂ from Si, Ge and diamond, and of HCl and HBr from Ge, with zero-point terms added and the lowest of our mechanisms for each, r²SCAN+rVV10 was off by 0.33 eV on average (15% of their mean size), and too high in 4. On the same structures the error was 0.34 eV (15%) in HSE06-D3(BJ), 0.43 eV (19%) in rev-vdW-DF2, 0.49 eV (21%) in RPBE. Of 8 differences over 0.3 eV between those cases, r²SCAN+rVV10 had the right sign in 8, and was off by 0.63 eV (39%) on average. Most of the references rest on desorption peaks with an assumed prefactor, and are uncertain by about 15%. The largest misses, on diamond, are each for one mechanism. RPBE has no dispersion term, so can put a state that dispersion binds, as it does a large adsorbed molecule, far too high. The methods' agreement is therefore also counted without it. A value “on a cluster” is a hybrid's on the slab, corrected to the named method on a cluster that is cut from it, and so isn't independent of that hybrid's."}, {"for": ["none"], "about": "Plane-wave PAW DFT on slabs in the DFT code, with no zero-point terms. A learned potential proposed the structures, r²SCAN+rVV10 converged them, and any other method is a single point on those. This sort of step missed our check against measurements. Against 6 measured barriers to the desorption of H₂ from Si, Ge and diamond, and of HCl and HBr from Ge, with zero-point terms added and the lowest of our mechanisms for each, r²SCAN+rVV10 was off by 0.33 eV on average (15% of their mean size), and too high in 4. On the same structures the error was 0.34 eV (15%) in HSE06-D3(BJ), 0.43 eV (19%) in rev-vdW-DF2, 0.49 eV (21%) in RPBE. Of 8 differences over 0.3 eV between those cases, r²SCAN+rVV10 had the right sign in 8, and was off by 0.63 eV (39%) on average. Most of the references rest on desorption peaks with an assumed prefactor, and are uncertain by about 15%. The largest misses, on diamond, are each for one mechanism. RPBE has no dispersion term, so can put a state that dispersion binds, as it does a large adsorbed molecule, far too high. The methods' agreement is therefore also counted without it."}], "members": [{"member": "H", "r²SCAN+rVV10": 2.17, "CCSD(T) on a cluster": 2.1, "HSE06-D3(BJ)": 2.14, "rev-vdW-DF2": 1.94, "RPBE": 1.85, "ωB97M-V on a cluster": 2.28}, {"member": "none", "r²SCAN+rVV10": 2.17, "HSE06-D3(BJ)": 2.11, "rev-vdW-DF2": 1.9, "RPBE": 1.77}], "agreement": {"margin": 0.03, "all methods but CCSD(T) on a cluster and RPBE and ωB97M-V on a cluster": {"on_each_member's_sign": {"agree": 2, "disagree": 0}, "on_each_pair's_order": {"agree": 0, "disagree": 0, "too_close_to_tell": 1}}, "all methods": {"on_each_member's_sign": {"agree": 2, "disagree": 0}, "on_each_pair's_order": {"agree": 0, "disagree": 0, "too_close_to_tell": 1}}, "HSE06-D3(BJ) against r²SCAN+rVV10": {"on_each_member's_sign": {"agree": 2, "disagree": 0}, "on_each_pair's_order": {"agree": 0, "disagree": 0, "too_close_to_tell": 1}, "mean_difference": -0.045, "mean_absolute_difference_as_percent_of_the_mean_size": 2.1, "mean_absolute_difference_in_changes_between_members_as_percent_of_their_mean_size": null}, "rev-vdW-DF2 against r²SCAN+rVV10": {"on_each_member's_sign": {"agree": 2, "disagree": 0}, "on_each_pair's_order": {"agree": 0, "disagree": 0, "too_close_to_tell": 1}, "mean_difference": -0.25, "mean_absolute_difference_as_percent_of_the_mean_size": 11.5, "mean_absolute_difference_in_changes_between_members_as_percent_of_their_mean_size": null}, "RPBE against r²SCAN+rVV10": {"on_each_member's_sign": {"agree": 2, "disagree": 0}, "on_each_pair's_order": {"agree": 0, "disagree": 0, "too_close_to_tell": 1}, "mean_difference": -0.36, "mean_absolute_difference_as_percent_of_the_mean_size": 16.6, "mean_absolute_difference_in_changes_between_members_as_percent_of_their_mean_size": null}}}]}